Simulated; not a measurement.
{"formula": "Ti4AuZnN2", "space_group": "P-6m2", "property": "Mössbauer parameters", "of": {"nucleus": "197Au"}, "method": {"name": "r²SCAN", "program": "dft", "known_error": "Those of linear gold(I) were 11 to 38% too small, and those of square-planar gold(III) up to 1.9 mm/s off, most of all where the measured one is near zero."}, "notes": ["Spin–orbit coupling is left out, which can move the gradients at and beside Au. In our tests it moved some heavy elements' by next to nothing, and Bi's in Bi₂Se₃ by over half.", "The line was fitted to shifts from −1.47 to +2.45 mm/s, so one outside that range may be further off."], "values": {"sites": {"Au": {"isomer_shift_mm_per_s": null, "quadrupole_splitting_mm_per_s": -4.1, "Vzz_1e21_V_per_m2": -38.6, "asymmetry": 0, "Vzz_axis": "along c"}}}, "structure": {"cell": {"a": 3.013, "c": 13.409}, "sites": [["Ti", "2g", 0, 0, 0.336], ["Ti", "2h", "1/3", "2/3", 0.168], ["Au", "1a", 0, 0, 0], ["Zn", "1d", "1/3", "2/3", 0.5], ["N", "2i", "2/3", "1/3", 0.2522]], "relaxed_in": "r²SCAN", "starting_structure": "a calculated one from the Open Quantum Materials Database"}, "ground_state": {"method": "r²SCAN", "program": "dft", "energy_above_hull_meV_per_atom": 42, "magnetic_order": "none"}, "notes_on_the_results": {"notes": ["The parameters are for atoms at rest. Velocities are for the γ ray of 77.3 keV. The splitting has the sign of eQVzz, for the ground level's tabulated quadrupole moment Q of +547 mb (Stone, IAEA, INDC(NDS)-0833, 2021).", "At Au the isomer shift comes out as +3.44 mm/s.", "By Löwdin's projections in the DFT code, Au's d orbitals hold 9.59 electrons, and dxy + dx²−y² − (dxz + dyz)/2 − dz² is +0.08, with z along the axis of Vzz. These counts move charge from anions to cations, so they compare only between sites with like neighbours, and to about 0.03 electron. A positive imbalance makes Vzz more positive, but uneven p orbitals, which aren't counted, often outweigh it.", "The isomer shift is against a source in Pt, from the density at the nucleus by a straight line that is fitted to the measured shifts of 12 sites. It misses those by nearly a fifth of their range, so the shift isn't given as a value."]}, "run_times": {"this_property": ["r²SCAN single point with electric field gradients (8 atoms, 4,374 k-points): 46 s on 4 vCPUs (Intel Xeon).", "r²SCAN single point with electric field gradients on a coarser k-mesh as a check (8 atoms, 2,205 k-points): 42 s on 4 vCPUs (Intel Xeon).", "r²SCAN single point (8 atoms, 1,024 k-points): 29 s on 4 vCPUs (AMD EPYC).", "Together these used 7.8 vCPU-minutes."]}}